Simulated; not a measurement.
{"formula": "BaCeAlS4", "space_group": "P2_1/m", "property": "electric field gradients and quadrupole couplings", "method": {"name": "r²SCAN+rVV10", "program": "dft", "known_error": "In our tests on 74 crystals, none a known magnet or with a U, 83 quadrupole couplings lay typically 10% from the measured ones, but small ones can be far off, and in four salts with nearly degenerate d orbitals Fe's Mössbauer splittings were mostly 1.6 to 3 times too large."}, "notes": ["The gradients are for atoms at rest. Vzz is the tensor's principal value of largest size. A coupling is the size of eQVzz/h, for the isotope's tabulated quadrupole moment Q (Stone, IAEA, INDC(NDS)-0833, 2021). A site's number counts its element's sites in the structure's order.", "Spin–orbit coupling is left out, which can move the gradients at and beside Ce. In our tests it moved some heavy elements' by next to nothing, and Bi's in Bi₂Se₃ by over half.", "The gradients are those of the magnetic state, whose order, uneven filling of the orbitals or slight distortion can give a site a gradient or an asymmetry that the structure's symmetry forbids. Where it makes a site's atoms differ, the largest is given. An NQR line leaves out the hyperfine field of that order, which would split it.", "The remaining notes are on the crystal's structure and ground state.", "r²SCAN leaves the 4f electron of trivalent Ce at the Fermi level, which can make an insulator a metal. A partly filled 4f shell has several states in r²SCAN, and a calculation can end in one that is up to 0.1 eV per atom above the lowest.", "r²SCAN+rVV10 can choose the wrong magnetic order, or give one to a crystal that really has none."], "caution": "The crystal's structure or ground state is in some doubt; see the notes after the results.", "values": {"sites": {"Ba": {"Vzz_1e21_V_per_m2": -6.29, "asymmetry": 0.34, "isotope": "137Ba", "quadrupole_coupling_size_MHz": 35.9, "highest_NQR_line_MHz": 18.3}, "Ce": {"Vzz_1e21_V_per_m2": null}, "Al": {"Vzz_1e21_V_per_m2": -0.61, "asymmetry": 0.6, "Vzz_axis": "along a", "isotope": "27Al", "quadrupole_coupling_size_MHz": 2.16, "highest_NQR_line_MHz": 0.612}, "S1": {"Vzz_1e21_V_per_m2": 4.01, "asymmetry": 0.07, "isotope": "33S", "quadrupole_coupling_size_MHz": 6.73, "highest_NQR_line_MHz": 3.37}, "S2": {"Vzz_1e21_V_per_m2": 3.21, "asymmetry": 0.45, "isotope": "33S", "quadrupole_coupling_size_MHz": 5.39, "highest_NQR_line_MHz": 2.78}, "S3": {"Vzz_1e21_V_per_m2": 2.21, "asymmetry": 0.62, "isotope": "33S", "quadrupole_coupling_size_MHz": 3.72, "highest_NQR_line_MHz": 1.97}}}, "structure": {"cell": {"a": 6.617, "b": 6.629, "c": 8.496, "beta": 108}, "sites": [["Ba", "2e", 0.2355, 0.25, 0.4339], ["Ce", "2e", 0.2727, 0.25, 0.9467], ["Al", "2e", 0.7242, 0.25, 0.8142], ["S", "2e", 0.9197, 0.25, 0.643], ["S", "2e", 0.9227, 0.25, 0.0782], ["S", "4f", 0.4948, 0.5061, 0.7677]], "relaxed_in": "r²SCAN+rVV10", "starting_structure": "a calculated one from the Alexandria database"}, "ground_state": {"method": "r²SCAN+rVV10", "program": "dft", "energy_above_hull_meV_per_atom": 11, "magnetic_order": "antiferromagnetic"}, "notes_on_the_results": {"notes": ["In 10²¹ V/m², Vzz comes out as +10.3 (asymmetry 0.72) at Ce. That isn't given as a value, since the f shell may be partly filled, and this calculation can't be relied on for which of its orbitals are filled.", "By Löwdin's projections, Al's p orbital along the axis of Vzz holds 0.59 electrons, and the two across it 0.58 each on average. These counts move charge from anions to cations, so they compare only between sites with like neighbours, and to about 0.03 electron. In our tests an imbalance of under 0.2 electron followed the gradient poorly.", "The remaining notes are on the crystal's structure and ground state.", "Beside the open 4f shell of trivalent Ce, the gap in r²SCAN+rVV10 usually opens at the 4f levels, and one of this size was typically a third of HSE06's in our tests."]}, "run_times": {"this_property": ["r²SCAN+rVV10 single point with electric field gradients (28 atoms, 63 k-points, spin-polarised): 11 min on 16 vCPUs (Intel Xeon).", "r²SCAN+rVV10 single point (28 atoms, 63 k-points, spin-polarised): 8.1 min on 16 vCPUs (AMD EPYC).", "Together these used 5.0 vCPU-hours."]}}